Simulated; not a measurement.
{"formula": "La2PtIn8", "space_group": "P4/mmm", "property": "electric field gradients and quadrupole couplings", "method": {"name": "r²SCAN", "program": "dft", "known_error": "These runs use's own PAW data, which differ from the ground state's."}, "notes": ["The gradients are for atoms at rest. Vzz is the tensor's principal value of largest size. A coupling is the size of eQVzz/h, for the isotope's tabulated quadrupole moment Q (Stone, IAEA, INDC(NDS)-0833, 2021). A site's number counts its element's sites in the structure's order.", "Spin–orbit coupling is left out, which can move the gradients at and beside Pt and In. In our tests it moved some heavy elements' by next to nothing, and Bi's in Bi₂Se₃ by over half.", "We haven't compared a gradient at Pt with measurement, so the known error doesn't cover it."], "caution": "Some of these results are doubtful; see the notes after them.", "values": {"sites": {"La": {"Vzz_1e21_V_per_m2": null}, "Pt": {"Vzz_1e21_V_per_m2": -2.26, "asymmetry": 0.0, "Vzz_axis": "along c"}, "In1": {"Vzz_1e21_V_per_m2": 13.1, "asymmetry": 0.17, "isotope": "115In", "quadrupole_coupling_size_MHz": 245, "highest_NQR_line_MHz": 40.7}, "In2": {"Vzz_1e21_V_per_m2": 9.04, "asymmetry": 0.0, "isotope": "115In", "quadrupole_coupling_size_MHz": 169, "highest_NQR_line_MHz": 28.1}, "In3": {"Vzz_1e21_V_per_m2": 18.7, "asymmetry": 0.15, "isotope": "115In", "quadrupole_coupling_size_MHz": 349, "highest_NQR_line_MHz": 58.1}}}, "structure": {"cell": {"a": 4.761, "c": 12.362}, "sites": [["La", "2g", 0, 0, 0.3068], ["Pt", "1a", 0, 0, 0], ["In", "2e", 0, 0.5, 0.5], ["In", "2h", 0.5, 0.5, 0.3048], ["In", "4i", 0, 0.5, 0.121]], "relaxed_in": "r²SCAN", "starting_structure": "a calculated one from the Alexandria database"}, "ground_state": {"method": "r²SCAN", "program": "dft", "energy_above_hull_meV_per_atom": 1, "magnetic_order": "none"}, "notes_on_the_results": {"notes": ["In 10²¹ V/m², Vzz comes out as +0.59 (asymmetry 0.00) at La. That isn't given as a value, since it changes much with the k-points.", "At Pt, a coarser mesh of k-points changes the gradient by 15%.", "By Löwdin's projections in the DFT code, Pt's d orbitals hold 9.05 electrons, and dxy + dx²−y² − (dxz + dyz)/2 − dz² is −0.03, with z along the axis of Vzz. These counts move charge from anions to cations, so they compare only between sites with like neighbours, and to about 0.03 electron. A positive imbalance makes Vzz more positive, but uneven p orbitals, which aren't counted, often outweigh it.", "The gradient at Pt is what is left of large parts that cancel.", "At In1, In2 and In3, a coarser mesh of k-points may change the gradient by up to a quarter, or by 0.04 × 10²¹ V/m² where it is small."]}, "run_times": {"this_property": ["r²SCAN single point with electric field gradients (11 atoms, 726 k-points): 53 s on 4 vCPUs (Intel Xeon).", "r²SCAN single point with electric field gradients on a coarser k-mesh as a check (11 atoms, 324 k-points): 60 s on 4 vCPUs (Intel Xeon).", "r²SCAN single point (11 atoms, 324 k-points): 31 s on 4 vCPUs (AMD EPYC).", "Together these used 9.6 vCPU-minutes."]}}